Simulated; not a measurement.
{"formula": "Ga1.875Lu0.125O3", "space_group": "C2/m", "property": "random alloy", "of": {"alloy": "(Ga1-xLux)2O3", "x": 0.062}, "method": {"name": "r²SCAN on a special quasirandom cell of 120 atoms, at 0 K and without the entropy of mixing; the gap is HSE06's without spin–orbit coupling, self-consistent on one k-point, plus what a dense mesh adds in the end members, and with degenerate band edges averaged", "program": "The DFT code, and icet 4.0 for the arrangement"}, "notes": ["In our tests two codes' mixing energies differed by up to 1.3 meV per atom, which here would be 0.06 eV in the interaction parameter.", "The cell holds only 3 Lu atoms, so it is a rough stand-in for a random alloy.", "The distances are means over each shared site's 4 or 6 nearest atoms.", "Lu could take 2 kinds of site, and which it prefers wasn't sought.", "Our list of phases has no other structure of this formula, so none was compared.", "Coordinates of k are in the reciprocal axes of the conventional cell."], "structure": {"cell": {"a": 12.271, "b": 3.061, "c": 5.894, "beta": 104.16}, "sites": [[{"Ga": 0.938, "Lu": 0.062}, "4i", 0.0929, 0, 0.2962], [{"Ga": 0.938, "Lu": 0.062}, "4i", 0.3416, 0, 0.1851], ["O", "4i", 0.1661, 0, 0.6116], ["O", "4i", 0.173, 0, 0.0611], ["O", "4i", 0.4955, 0, 0.7544]], "relaxed_in": "r²SCAN", "starting_structure": "one between the relaxed Ga2O3 and Lu2O3, both begun in the structure of Ga2O3, which is a measured one from the Crystallography Open Database"}, "values": {"band_gap_eV": 4.17, "band_gap_with_spin_orbit_eV": 4.1, "gap_type": "indirect", "valence_top_at": "near k = (1, 0.1, −0.5)", "conduction_bottom_at": "Γ", "least_direct_gap_eV": 4.29, "bowing_at_this_x_eV": null, "end_members_gaps_in_this_structure_eV": {"Ga2O3": 4.18}, "mixing_energy_meV_per_atom": 23.6, "interaction_parameter_eV_per_shared_site": 1.006, "formation_energy_eV_per_atom": -2.168, "density_g_per_cm3": 6.21, "volume_Å3_per_atom": 10.73, "volume_above_vegards_law_percent": 0.3, "mean_nearest_neighbour_distances_Å": {"Ga–O": 1.94, "Lu–O": 2.12}}, "ground_state": {"method": "r²SCAN", "program": "dft", "energy_above_hull_meV_per_atom": 36}, "notes_on_the_results": {"notes": ["The gap with spin–orbit coupling is HSE06's, less the 0.07 eV that the coupling takes from r²SCAN's gap in this cell.", "The bowing has no value, since the end members' structures differ too much. Taken as they stand, the gaps would give 1.97 eV.", "That figure is of the gap from near k = (1, 0.1, −0.5) to Γ, which is 4.18 eV in Ga2O3 and 5.79 in Lu2O3.", "In the form that it relaxes to, Lu2O3 has a gap of 5.70 eV.", "Lu2O3 keeps this space group, but differs much from Ga2O3 in its atoms' places or its cell's shape, and the mixing energy and Vegard's law are taken from that form.", "Among measured and predicted phases the hull is of Ga2O3 (C2/m) and Lu3Ga5O12 (Ia-3d), and lies 12 meV per atom below those end members.", "The structure is the supercell's average, in Ga2O3's symmetry, and the atoms lie up to 0.30 Å from its sites. A learned potential took the relaxation's first steps, and DFT finished it.", "The formation energy is relative to α-Ga, hcp Lu (ferromagnetic in r²SCAN, unlike the real metal; the moments lower it by about 25 meV per atom) and O₂ molecules."], "on_the_method": {"known_error": "In our tests on crystals other than halides to which it gave 4 to 6 eV, HSE06 missed 14 measured band gaps by 0.4 eV on average, nearly always too narrow, and 28 edges of absorption by as much, either way."}}, "run_times": {"this_property": ["r²SCAN single point, 7 runs (10 atoms): from 10 s (405 k-points) to 28 s (288 k-points) on 4 vCPUs, summing to 1.9 min.", "r²SCAN relaxation, 4 runs (10 atoms): from 13 s (48 k-points, 2 steps) to 2.1 min (24 k-points, 16 steps) on 4 vCPUs, summing to 3.1 min.", "r²SCAN relaxation (120 atoms, 2×2×2 k-mesh, 5 steps): 7.0 min on 16 vCPUs (AMD EPYC).", "r²SCAN single point with band energies, 7 runs (10 atoms): from 5 s (96 k-points, bands at 34 k-points) to 33 s (80 k-points, bands at 141 k-points) on 4 vCPUs (AMD EPYC), summing to 85 s.", "r²SCAN single point with band energies (120 atoms, 1 k-point, bands at 7 k-points): 5.1 min on 16 vCPUs (Intel Xeon).", "The learned potential PET-MAD, first guess at the structure, which DFT may not use (10 atoms): 16 s on 4 vCPUs (Intel Xeon).", "The learned potential PET-MAD, relaxations of the shaken end members, with the choice of their supercell (120 atoms): 31 s on 4 vCPUs (Intel Xeon).", "HSE06 single point with band energies, 4 runs (10 atoms, bands at 6 k-points): from 31 s (72 k-points) to 33 s (12 k-points) on 16 vCPUs (AMD EPYC), summing to 2.1 min.", "icet and the learned potential PET-MAD, search for a special quasirandom structure, and its relaxation to start DFT from (120 atoms): 49 s on 4 vCPUs (Intel Xeon).", "r²SCAN+SOC single point with band energies, 2 runs (10 atoms, 12 k-points, bands at 6 k-points): 28 to 59 s each on 4 vCPUs (AMD EPYC).", "r²SCAN+SOC single point with band energies (120 atoms, 1 k-point, bands at 2 k-points): 17 min on 16 vCPUs (AMD EPYC).", "HSE06 single point with unfolded bands (120 atoms, 1 k-point, bands at 5 k-points): 41 min on 16 vCPUs (Intel Xeon).", "Together these used 20 vCPU-hours.", "Its runs, timed or not, include those on its pure end members."]}}